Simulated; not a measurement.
{"material": "amorphous Si₅₆Mg₃₅K₉ oxide", "family": "silicate glasses and oxynitrides", "design": {"base": "Si", "second": "Mg", "second_percent": 35, "third": "K", "third_percent": 9, "fourth": null, "fourth_percent": 0, "nitrogen": 0}, "nominal_atomic_percent": {"K": 3.58, "Mg": 13.92, "O": 60.24, "Si": 22.27}, "method": "The learned potential PET-MAD-S 1.6 cooled 6 melts of about 100 atoms (starting temperature 3500 to 4100 K) at 77 to 91 K/ps, with its pressure corrected to DFT's, to 45% of their starting temperature, and then to 300 K in a few ps. r²SCAN+rVV10 then relaxed each glass's atoms and volume at 0 K. Springs kept the hot anions from pairing. So fast a quench leaves more disorder than a real glass has, and the composition may really crystallise or unmix. VASP then calculated the cells in r²SCAN+rVV10 at one k-point, without spin. A cell counts as relaxed if no force is over 0.15 eV/Å. A learned potential proposes how the ions follow a strain or a field, and directions in which it slides are pinned. That can leave one cell's modulus a fifth too high. The moduli are Voigt's averages, an upper bound. Neighbours are counted within 1.32 times the cation's usual distance to its three nearest anions, and their means are over the cations. The mean bond length averages each kind of bond's median. The formation energy is from the elements' crystals and molecules, whose runs had their own cutoff and k-meshes, with no correction. The electrons' responses are plain r²SCAN's. The spectrum is of independent electrons on a finer mesh, with the empty bands raised by HSE06's shift. Tauc's line is fitted where α is 30,000 to 200,000 per cm, and no gap is given where it ends well below the cells' lowest transitions. The index is at 633 nm, from ε∞ in a finite field, with that spectrum's dispersion.", "check_against_measurements": {"summary": "Against measurements on dense films and bulk glasses of oxides and oxynitrides, this method's mean error, and its root-mean-square error in a change, were: density 1% low and 5% (45 cases); Young's modulus 18% low and 21% (29 cases); index 1% high and 3% (34 cases); dielectric constant κ 3% low and 37% (76 cases); Tauc gap 13% low and 23% (31 cases, and 1 with no value). Over amorphous materials of all sorts, they were 1% high and 2% for 50 bond lengths, and 1% high and 13% for 53 coordination numbers. No formation energy or thermal conductivity was compared.", "properties": {"density": {"bar": "met", "least_change_taken_as_resolved": "12%"}, "Young's modulus": {"bar": "missed, with an error in a change of 21% (23% among films), against a bar of 11% and 64% for predicting no change", "least_change_taken_as_resolved": "26%"}, "refractive index": {"bar": "missed, with an error in a change of 4.1% among films, against a bar of 3.5% and 19% for predicting no change", "least_change_taken_as_resolved": "7%"}, "dielectric constant κ": {"bar": "missed, with an error in a change of 37% (45% among films), against a bar of 15% and 90% for predicting no change", "least_change_taken_as_resolved": "57%"}, "Tauc gap": {"bar": "missed, with an error in a change of 23%, against a bar of 9% and 39% for predicting no change", "least_change_taken_as_resolved": "26%"}, "mean bond length": {"bar": "missed, with an error in a change of 2.7% among films, against a bar of 2% and 22% for predicting no change", "least_change_taken_as_resolved": "4%"}, "mean coordination number": {"bar": "missed, with an error in a change of 13% (15% among films), against a bar of 10% and 69% for predicting no change", "least_change_taken_as_resolved": "17%"}}}, "density_g_per_cm3": {"mean": 2.513, "standard_error": 0.038, "cells": 6}, "youngs_modulus_gpa": {"mean": 69.309, "standard_error": 4.493, "cells": 6}, "refractive_index": {"mean": 1.536, "standard_error": 0.011, "cells": 4}, "static_dielectric_constant": {"mean": 6.417, "standard_error": 0.181, "cells": 4}, "tauc_gap_ev": {"mean": 5.893, "standard_error": 0.061, "cells": 4}, "mean_coordination": {"mean": 4.542, "standard_error": 0.026, "cells": 6}, "mean_bond_length_angstrom": {"mean": 1.955, "standard_error": 0.013, "cells": 6}, "formation_energy_ev_per_atom": {"mean": -2.936, "standard_error": 0.008, "cells": 6}, "reuss_lower_bound_on_youngs_modulus_gpa": 60.522, "neighbours": {"K": {"O": {"number": 7.318, "median_distance_angstrom": 2.918}}, "Mg": {"O": {"number": 4.655, "median_distance_angstrom": 2.01}}, "O": {"K": {"number": 0.444, "median_distance_angstrom": 2.918}, "Mg": {"number": 1.077, "median_distance_angstrom": 2.01}, "Si": {"number": 1.482, "median_distance_angstrom": 1.628}}, "Si": {"O": {"number": 4.015, "median_distance_angstrom": 1.628}}}, "spectrum": {"note": "Near and below the gap it includes the defect states that so fast a quench leaves.", "photon_energy_ev": [4.9, 5.4, 5.9, 6.4, 6.9, 7.4, 7.9, 8.4, 8.9], "epsilon_2": [0.0, 0.001, 0.019, 0.07, 0.148, 0.264, 0.411, 0.593, 0.772]}, "notes_on_the_results": {"remarks": ["HSE06's highest filled and lowest empty levels at Γ, which may be a defect's, lie 5.03, 5.31, 5.49, 5.63 eV apart in the cells. It puts the six levels on each side of the gap 1.09 eV further apart, on average, than r²SCAN does.", "Tauc's line is fitted to the cells' mean r²SCAN spectrum of independent electrons, raised by that much, where α is 30,000 to 200,000 cm⁻¹. α first reaches 10,000 cm⁻¹ at 6.35 eV and 100,000 cm⁻¹ at 8.05 eV.", "The cells' own indices are 1.517, 1.542, 1.520, 1.565, and those cells' mean density is 2.530 g/cm³."]}, "run_times": ["melt and quench on the learned potential PET-MAD-S 1.6 (with VASP's single points, to correct its pressure), 6 runs (97 to 103 atoms): 6,988 to 8,361 s each on 4 vCPUs (AMD EPYC).", "r²SCAN+rVV10 relaxation in VASP, 6 runs (97 to 103 atoms): 203 to 1,307 s each on 16 vCPUs (AMD EPYC, Intel Xeon).", "r²SCAN response to a field in VASP, 4 runs (97 to 103 atoms): 644 to 1,363 s each on 16 vCPUs (AMD EPYC, Intel Xeon).", "r²SCAN response to a field in VASP (again, by damped steps, as the Born charges had missed their sum rule), 2 runs (100 atoms): 1,766 to 3,123 s each on 16 vCPUs (AMD EPYC, Intel Xeon).", "r²SCAN+rVV10 force constants in VASP, 4 runs (97 to 103 atoms): 471 to 812 s each on 16 vCPUs (AMD EPYC, Intel Xeon).", "r²SCAN+rVV10 elastic constants in VASP, 6 runs (97 to 103 atoms): 648 to 3,779 s each on 16 vCPUs (AMD EPYC, Intel Xeon).", "HSE06 levels in VASP, 4 runs (97 to 103 atoms): 81 to 211 s each on 16 vCPUs (AMD EPYC, Intel Xeon).", "r²SCAN optical spectrum in VASP, 4 runs (97 to 103 atoms): 401 to 649 s each on 16 vCPUs (AMD EPYC, Intel Xeon)."]}